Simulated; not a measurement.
{"formula": "Ba2YNpS6", "space_group": "P2_1/c", "property": "magnetic ground state among collinear orders", "method": {"name": "r²SCAN+rVV10", "program": "dft", "known_error": "On compounds of Ce, Yb and the actinides in our tests, it told rightly whether a magnet has a net moment or is an antiferromagnet in 29 of 41, and gave moments to 30 of 43 that have no magnetic order."}, "notes": ["The moments are spins alone, and a site's is that within a sphere whose radius is about 0.4 of its atom's shortest bond.", "A label such as S1 counts that element's sites, in the structure's order.", "The values with spin–orbit coupling rest on a further run, with no atom moved and the spins started along c. All the others leave it out. A small change in an actinide's spin doesn't show that the coupling matters little.", "A partly filled 5f shell has several states in r²SCAN, and a calculation can end in one that is up to 0.1 eV per atom above the lowest, with another gap and another ranking of the magnetic orders.", "The moments on neptunium are the spins alone, without the orbital moment, which opposes the spin and is usually as large or larger. The real moments on neptunium, and their order, may be quite different, or they may vanish.", "r²SCAN puts the filled 5f levels of neptunium too high and the empty ones too low, so the real gap may be much wider than r²SCAN's."], "caution": "Some of these results are doubtful; see the notes after them.", "structure": {"cell": {"a": 7.124, "b": 7.414, "c": 12.494, "beta": 124.72}, "sites": [["Ba", "4e", 0.2665, 0.0625, 0.7496], ["Y", "2a", 0, 0, 0], ["Np", "2d", 0.5, 0, 0.5], ["S", "4e", 0.1723, 0.0157, 0.2549], ["S", "4e", 0.2473, 0.6976, 0.0415], ["S", "4e", 0.349, 0.2072, 0.0439]], "relaxed_in": "r²SCAN+rVV10", "starting_structure": "a calculated one from the Alexandria database"}, "values": {"magnetic_order": "antiferromagnetic", "kind_of_order_is_decided_in_this_method": true, "net_moment_μB_per_formula_unit": 0.0, "site_moments_μB": {"Np": [2.32, -2.32], "S1": [0.06, -0.06], "S2": [0.07, -0.07], "S3": [0.06, -0.06]}, "with_spin_orbit": {"sizes_of_spin_moments_μB": {"Np": 2.12}}, "without_it_on_the_same_k_points": {"sizes_of_spin_moments_μB": {"Np": 2.32}}}, "ground_state": {"method": "r²SCAN+rVV10", "program": "dft", "energy_above_hull_meV_per_atom": 52}, "notes_on_the_results": {"notes": ["By their coarse meshes of k-points, the list's energies can be several meV off.", "Spins are parallel out to 7.12 Å, and opposed in half of the Np–Np pairs at 7.27 Å and in all at 7.41 Å. The spins form (010) layers 3.7 Å apart, two up and two down. With its spins parallel, the net moment is 2.00 μB per formula unit, which counts the spin outside the spheres too.", "This is the lowest state found from nine collinear starts. The list's distances and energies, per Np, are from rougher runs with fewer k-points, on the structure relaxed from parallel spins. With the two compared states relaxed and with the full k-points, this state lies 9.7 meV per Np below parallel spins. The list leaves out further states, from −0.1 up."]}}